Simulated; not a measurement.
{"formula": "Ca4MgAu", "space_group": "F-43m", "property": "Bader charges", "method": {"name": "r²SCAN, with Bader's analysis of the density", "program": "our DFT code", "known_error": "In our tests on over 100 crystals, our DFT code's and VASP's mean charges of an element differed by 0.01 e in the median, and by about 0.3 e at most, in perchlorates, where our DFT code's match a calculation with all the electrons."}, "notes": ["Sites are numbered by element in the order of the structure's list, and are given only where an element's atoms differ by 0.05 e or more.", "A Bader charge is not an oxidation state: in a salt it's usually smaller, and in an alloy it also counts how the atoms share the space.", "Our own script averages the atoms' charges, and gives any maximum of the density on a bond between two like atoms of a non-metal or metalloid to those atoms.", "Electrons between the atoms, as in an electride, count as an atom's unless the density has a maximum there.", "The values leave out spin–orbit coupling."], "structure": {"cell": {"a": 14.633}, "sites": [["Ca", "16e", 0.0969, 0.0969, 0.0969], ["Ca", "24f", 0.3094, 0, 0], ["Ca", "24g", 0.5556, 0.25, 0.25], ["Mg", "16e", 0.3273, 0.3273, 0.3273], ["Au", "16e", 0.8902, 0.8902, 0.8902]], "relaxed_in": "r²SCAN", "starting_structure": "a calculated one from the Materials Cloud three-dimensional crystals database, as copied in the data set Massive Atomic Diversity"}, "values": {"mean_charges_e": {"Ca": 1.15, "Mg": -1.79, "Au": -2.8}, "charges_of_unlike_sites_e": {"Ca1": 1.28, "Ca2": 1.0, "Ca3": 1.2}, "mean_basin_volumes_Å3": {"Ca": 20.5, "Mg": 56.2, "Au": 57.6}}, "ground_state": {"method": "r²SCAN", "program": "our DFT code", "energy_above_hull_meV_per_atom": 0, "magnetic_order": "none"}, "run_times": {"this_property": ["Our DFT code, r²SCAN single point with Bader charges (24 atoms, 5×5×5 k-mesh): 19 s on 16 vCPUs (AMD EPYC)."]}}